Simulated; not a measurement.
{"formula": "Y2ZrS5", "space_group": "Cmcm", "property": "relaxed structure and formation energy", "method": {"name": "r²SCAN+rVV10", "program": "dft"}, "notes": ["A learned potential took the relaxation's first steps, and DFT finished it. No distortion of lower symmetry was looked for, except any that an order of spins or orbitals brings, so the crystal may be unstable against one.", "The hull is built from a list of measured and predicted phases of these elements, in the same method. Most of those were relaxed by a learned potential and then loosely by DFT, which in a few left the potential's cell as it was.", "In our tests the cohesive energies of 22 transition metals missed by 0.4 eV per atom on average, and a compound carries its elements' errors in proportion.", "A label such as S1 counts that element's sites, in the structure's order.", "The gap in r²SCAN+rVV10 is typically 20 to 30% too narrow, by our tests."], "values": {"formation_energy_eV_per_atom": -2.099, "energy_above_hull_meV_per_atom": 120, "cohesive_energy_eV_per_atom": 5.85, "band_gap_eV": 1.97, "gap_is_direct": false, "least_direct_gap_eV": 2.02, "density_g_per_cm3": 3.32, "volume_Å3_per_atom": 26.81, "magnetic_order": "none", "dimensions_of_bonding": 3, "is_polar": false, "nearest_neighbours_Å": {"Zr–S": 2.47, "Y–S": 2.65}, "neighbours": {"Y": "6 S at 2.65 to 2.83 Å [YS₆ octahedron, angles 78 to 105°]", "Zr": "6 S (2 at 2.47, 2 at 2.63 and 2 at 2.66 Å) [ZrS₆ octahedron, angles 81 to 109°]", "S1": "2 Zr at 2.66 Å and 2 Y at 2.83 Å", "S2": "1 Zr at 2.47 Å and 2 Y at 2.65 and 2.66 Å", "S3": "1 Zr at 2.63 Å and 3 Y (2 at 2.67 and 1 at 2.81 Å)"}, "lowest_mixture_of_other_formulas": [{"formula": "Y2S3", "space_group": "Pnma", "share_of_atoms": 0.625, "formation_energy_eV_per_atom": -2.427, "structure_is_from": "the Materials Project"}, {"formula": "ZrS2", "space_group": "P-3m1", "share_of_atoms": 0.375, "formation_energy_eV_per_atom": -1.796, "structure_is_from": "the Materials Project"}], "energy_above_that_mixture_meV_per_atom": 92}, "structure": {"cell": {"a": 5.204, "b": 12.984, "c": 12.7}, "sites": [["Y", "8f", 0, 0.1458, 0.0612], ["Zr", "4c", 0, 0.8064, 0.25], ["S", "4c", 0, 0.262, 0.25], ["S", "8f", 0, 0.0493, 0.6235], ["S", "8f", 0, 0.3115, 0.5814]], "relaxed_in": "r²SCAN+rVV10", "before_relaxation": {"source": "a calculated one from the Alexandria database", "space_group": "Cmcm", "cell": {"a": 5.222, "b": 13.147, "c": 12.802}, "sites": [["Y", "8f", 0, 0.1455, 0.0606], ["Zr", "4c", 0, 0.8078, 0.25], ["S", "4c", 0, 0.2602, 0.25], ["S", "8f", 0, 0.0488, 0.6234], ["S", "8f", 0, 0.309, 0.5815]]}}, "notes_on_the_results": {"notes": ["Through its 6 S, Y shares edges with 3 Y and 3 Zr, and corners with 3 Y (Y–S–Y 116 to 154°) and 1 Zr. Through its 6 S, Zr shares edges with 6 Y, and corners with 2 Y and 2 Zr (Zr–S–Zr 155°).", "The formation energy is relative to hcp Y (ferromagnetic in r²SCAN+rVV10, unlike the real metal; the moments lower that metal by about 40 meV per Y atom), ω-Zr (lower in r²SCAN+rVV10 than its usual form) and orthorhombic S₈.", "The crystal lies 120 meV per atom above another structure of this formula, one from the Materials Project in space group Pnma. That structure has a formation energy of −2.218 eV per atom and 20.2 Å³ per atom, and is listed with 32 atoms in its primitive cell. On its own mesh of k-points, that structure's gap is 1.5 eV in r²SCAN+rVV10. The Materials Project or the COD lists a sample in that space group.", "The Y₂S₃ in the mixture lies 10 meV per atom below a measured form, which is in space group P2_1/m (COD 4030479).", "No moments survive from a start with parallel spins.", "The band gap is indirect, from Γ to a point near k = (0.17, 1, 0). The least direct gap lies at Γ. Here k is in the reciprocal axes of the conventional cell."], "on_the_method": {"known_error": "On compounds with a large volume per atom in our tests, it missed measured formation enthalpies by 0.06 eV per atom and volumes by 1.7% on average. Its competing phases and elements may have used any of our builds. Put on one zero, their energies agreed within 0.13 meV per atom in nine of ten, but about one magnetic run in fifty ended in another state."}}, "run_times": {"relaxation_and_ground_state": ["The learned potential PET-MAD, first guess at the structure, which DFT may not use (16 atoms): 11 s on 4 vCPUs (AMD EPYC).", "r²SCAN+rVV10 single point, 2 runs (16 atoms): 18 s (24 k-points, spin-polarised) and 18 s (80 k-points) on 4 vCPUs (AMD EPYC).", "r²SCAN+rVV10 relaxation (16 atoms, 24 k-points, 6 steps): 9 s on 16 vCPUs (AMD EPYC).", "r²SCAN+rVV10 single point with band energies (16 atoms, 24 k-points, bands at 50 k-points): 9 s on 16 vCPUs (AMD EPYC).", "r²SCAN+rVV10 single point with band energies (16 atoms, 24 k-points, bands at 11 k-points): 13 s on 4 vCPUs (AMD EPYC).", "Together these used 8.8 vCPU-minutes."]}}